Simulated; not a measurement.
{"formula": "CsScUSe5", "space_group": "Cmcm", "property": "magnetic ground state among collinear orders", "method": {"name": "r²SCAN+rVV10", "program": "dft", "known_error": "On compounds of Ce, Yb and the actinides in our tests, it told rightly whether a magnet has a net moment or is an antiferromagnet in 29 of 41, and gave moments to 30 of 43 that have no magnetic order."}, "notes": ["The moments are spins alone, and a site's is that within a sphere whose radius is about 0.4 of its atom's shortest bond.", "The values with spin–orbit coupling rest on a further run, with no atom moved and the spins started along c. All the others leave it out.", "A partly filled 5f shell has several states in r²SCAN, and a calculation can end in one that is up to 0.1 eV per atom above the lowest, with another gap and another ranking of the magnetic orders.", "The moments on uranium are the spins alone, without the orbital moment, which opposes the spin and is usually as large or larger. The real moments on uranium, and their order, may be quite different, or they may vanish.", "The fillings of the 5f orbitals in these states weren't compared, so some of the difference between them may not be a coupling of the spins.", "r²SCAN puts the filled 5f levels of uranium too high and the empty ones too low, so the real gap may be much wider than r²SCAN's."], "caution": "Some of these results are doubtful; see the notes after them.", "structure": {"cell": {"a": 4.016, "b": 21.453, "c": 10.66}, "sites": [["Cs", "4c", 0, 0.1605, 0.25], ["Sc", "4a", 0, 0, 0], ["U", "4c", 0, 0.382, 0.25], ["Se", "4c", 0, 0.9794, 0.25], ["Se", "8f", 0, 0.2018, 0.6391], ["Se", "8f", 0, 0.4152, 0.5162]], "relaxed_in": "r²SCAN+rVV10", "starting_structure": "a calculated one from the Materials Project"}, "values": {"magnetic_order": "antiferromagnetic", "kind_of_order_is_decided_in_this_method": true, "net_moment_μB_per_formula_unit": 0.0, "site_moments_μB": {"U": [1.97, -1.97]}, "with_spin_orbit": {"sizes_of_spin_moments_μB": {"U": 1.83}}, "without_it_on_the_same_k_points": {"sizes_of_spin_moments_μB": {"U": 1.97}}, "list_of_orders": [{"order": "the ground state's order (spins opposed in all of the U–U pairs at 4.02 Å, none at 7.36 Å and half at 8.02 Å)", "energy_meV_per_magnetic_atom": -35}, {"order": "spins opposed in all of the U–U pairs at 4.02 Å, half at 7.36 Å and half at 8.02 Å", "energy_meV_per_magnetic_atom": -35}, {"order": "spins opposed in all of the U–U pairs at 4.02 Å, all at 7.36 Å and half at 8.02 Å", "energy_meV_per_magnetic_atom": -34}, {"order": "spins opposed in none of the U–U pairs at 4.02 Å, none at 7.36 Å and all at 8.02 Å", "energy_meV_per_magnetic_atom": 0.0}, {"order": "parallel spins", "energy_meV_per_magnetic_atom": 0}]}, "ground_state": {"method": "r²SCAN+rVV10", "program": "dft", "energy_above_hull_meV_per_atom": 0}, "notes_on_the_results": {"notes": ["By their coarse meshes of k-points, the list's energies can be several meV off.", "Spins are opposed in all of the U–U pairs at 4.02 Å. The spins form (110) layers 0.9 to 3.0 Å apart, two up and two down.", "This is the lowest state found from nine collinear starts. The list's distances and energies, per U, are from rougher runs with fewer k-points, on the structure relaxed from parallel spins. With the two compared states relaxed and with the full k-points, this state lies 36 meV per U below parallel spins. The list leaves out further states, from +1.0 up."]}}